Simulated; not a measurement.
{"formula": "Fe3Rh4Ga", "space_group": "P4/mmm", "property": "optical response and colour of a metal", "method": {"name": "r²SCAN", "program": "dft", "known_error": "In our tests on 21 metals, its reflectance near 633 nm missed the measured one by 4 percentage points in the median, but by 19 to 28 in copper, TiN and AuAl₂, and in an earlier test by 38 in VN."}, "notes": ["The spectrum is that of independent particles, without local fields or spin–orbit coupling. The free electrons' damping isn't calculated, but taken as 0.1 eV. The transitions between bands are smeared by 0.1 eV, and their lifetimes, which would smooth peaks and dips, are left out.", "A reflectance is a flat surface's at normal incidence, and the colour is that of its mirror reflection in daylight. They and ε are means over polarisations. The film is free-standing and has that mean ε, and the sunlight is AM1.5G. The sphere is far smaller than the wavelength, and a value for a range is a mean over photon energy.", "These are the figures of the magnetic order that is given, and can change much with that order. The plasma energy and colour can be far off if the moments are false.", "The lowest plasmon is taken as the first energy at which ε₁ rises through zero with an ε₂ under 2, or under 5 if that zero is sharp.", "The remaining notes are on the crystal's structure and ground state.", "r²SCAN puts the magnetic metals Cr, Fe and Co too low in energy beside many of their compounds, so one that has been made can seem unstable, most of all where that element is among its competing phases.", "r²SCAN can give a metal moments that are too large, or that the real one lacks, and can choose the wrong order."], "caution": "The crystal's structure or ground state is in some doubt; see the notes after the results.", "values": {"unscreened_plasma_energy_of_free_electrons_eV": 4.56, "polarisation_of_plasmon_and_onset": "none, as they are those of the mean ε", "lowest_plasmon_eV": null, "interband_onset_eV": null, "reflectance_percent": {"450 nm": 57, "550 nm": 55, "633 nm": 56, "650 nm": 56}, "permittivity_at_633_nm": {"ε1": 5.6, "ε2": 28}, "interband_ε2": {"0.5 eV": 23, "0.75 eV": 19, "1 eV": 19, "1.25 eV": 25, "1.5 eV": 28, "2 eV": 27, "3 eV": 23, "5 eV": 6.2}, "colour_CIELAB": {"L*": 79, "a*": 1, "b*": -2, "C*": 2}, "sunlight_absorbed_by_an_opaque_piece_percent": 43, "daylight_through_a_10_nm_film_percent": 16, "width_of_hyperbolic_range_eV": 0.0, "absorption_of_a_small_sphere_in_water_um2_per_um3": {"400 to 700 nm": 9.7, "700 to 1350 nm": 4.0}, "mean_interband_ε2_from_800_to_2500_nm": 22}, "structure": {"cell": {"a": 4.231, "c": 5.983}, "sites": [["Fe", "1a", 0, 0, 0], ["Fe", "1b", 0, 0, 0.5], ["Fe", "1c", 0.5, 0.5, 0], ["Rh", "4i", 0, 0.5, 0.2502], ["Ga", "1d", 0.5, 0.5, 0.5]], "relaxed_in": "r²SCAN", "starting_structure": "a calculated one from the Alexandria database"}, "ground_state": {"method": "r²SCAN", "program": "dft", "energy_above_hull_meV_per_atom": 1, "magnetic_order": "ferromagnetic"}, "notes_on_the_results": {"notes": ["The free electrons' plasma energy is 4.56 eV (4.5 across c and 4.6 along c). The mean ε₁ first rises through zero at 0.87 eV, but with an ε₂ of 22 that is too damped to count as a plasmon. The mean ε has no plasmon up to 24 eV.", "Up to 8 eV, the mean ε₂ of the transitions between bands has a local peak of 31 at 1.7 eV. It is already over 1 at 0.3 eV, the lowest energy that is looked at, so no onset is given.", "At 633 nm, depending on the polarisation, it reflects 54% across c and 61% along c, a contrast of 7 points.", "The absorption of a small sphere of it in water has no strong, clear peak between 0.5 and 5 eV, but rises to 86 μm² per μm³ by 5 eV. The sphere's plasmon needs ε₁ near −3.5 and a small ε₂.", "From 2.73 eV to 2.88 eV, ε₁ is negative for one polarisation and positive for another, and that is the widest of several such stretches. But to count as hyperbolic it has to be larger in size than ε₂ in both, and no such range is 0.05 eV wide. Within that stretch it comes nearest at 2.80 eV, where ε is −2.0 + 27i across c and 1.9 + 24i along c.", "The remaining notes are on the crystal's structure and ground state.", "The ground state leaves out spin–orbit coupling, which is strong on Rh, and can change or remove the moments, and with them the order and any gap."]}, "run_times": {"this_property": ["r²SCAN single point with independent-particle optics (8 atoms, 810 k-points, 405-point k-mesh for the optics, 143 bands, k·p interpolation between the k-points, spin-polarised): 3.0 min on 4 vCPUs (AMD EPYC)."]}}